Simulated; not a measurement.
{"material": "Mg(0001) on TaN-ended Ta₂N(10−11) (ε-Fe₂N structure)", "family": "metal films on conducting carbides and nitrides", "design": {"metal": "Mg(0001)", "substrate": "Ta2N(10-11):TaN"}, "interface": "Mg(0001) on TaN-ended Ta₂N(10−11) (ε-Fe₂N structure)", "metal_structure": "hcp", "model": "A clean film on a clean face, at 0 K. It is strained to a common cell with at least six of its atoms to a layer, and never to a smaller one or a multiple of that, even where the two lattices match, so it usually meets the face at many different sites. The work of adhesion is the work to part them, or twice the metal's surface energy if that is less. The contact angle follows from it by the Young–Dupré equation.", "method": "r²SCAN+rVV10 with PAW at 450 eV, in the DFT code. The learned potential PET-MAD searched for the face's reconstruction and the film's placing, and DFT relaxed the lowest that it found, with the ceramic's lower half held and the film's outer layers rigid. There is no dipole correction. Each material's crystal and surface energy, and an insulator's band edges, were calculated once beforehand, and aren't among this design's timed runs.", "check_against_measurements": {"summary": "The work of adhesion was compared with published wetting, mostly read at second hand (Samsonov 1980, Xiao 1996, Nicholas 1998, Frage 2002, and others). Nearly all is of liquid drops, whose works were divided by 0.78, the median ratio of the liquids' measured tensions to the calculated surface energies. Only six pairs on these crystals were scored, too few for a verdict. Changes between Ag, Cu, Co and Ni on TiN were 0.89 J/m² off, against 1.68 for predicting none. The one change of substrate was 2.7 J/m² off, against a single doubtful angle for Co on ZrN, so the least change is supported only for a change of metal. On TiN and TiC, Ag, Cu, Co and Sn came out 0.5 to 1.2 J/m² too high. Pairs that reacted in the laboratory or were disputed were left out, though some are allowed here, such as Co on TiC. The angle was not scored, and the height is unchecked. Those six are all on the rock salt structure. Two that were found later, Cu on Mo₂C and Ag on Ti₂SnC, were missed by 0.1 and 0.2 J/m². The second was calculated to wet fully, so its value is just twice silver's surface energy. The other structures are unchecked, as are films of Sb, Bi and compounds.", "properties": {"work of adhesion": {"bar": "missed, with an error in a change of 1.30 J/m² where at most 0.45 was allowed, on 4 independent changes where 8 were needed", "least_change_taken_as_resolved": "1.5 J/m²"}}}, "warnings": ["This face's ending names its highest atoms, or an ionic crystal's highest cation, which needn't make up its whole outer plane."], "caution": "Some of these results are doubtful; see the notes after them.", "work_of_adhesion_J_per_m2": 1.33, "work_to_part_J_per_m2": 1.94, "work_to_part_before_sides_relax_J_per_m2": 2.67, "work_to_part_by_PET_MAD_J_per_m2": 1.81, "given_back_as_sides_relax_J_per_m2": {"film": 0.51, "ceramic": 0.22}, "contact_angle_degrees": 0, "metal_surface_energy_J_per_m2": 0.66, "ceramic_surface_energy_mean_of_both_faces_J_per_m2": 3.28, "first_layer_above_highest_ceramic_atom_angstrom": 1.71, "first_layer_to_nearest_ceramic_atom": {"Mg–Ta": {"least_angstrom": 2.88, "mean_angstrom": 3.0, "film_atoms": 8, "film_atoms_near_the_least": 8, "near_means_within_angstrom": 0.35}, "Mg–N": {"least_angstrom": 2.16, "mean_angstrom": 2.69, "film_atoms": 8, "film_atoms_near_the_least": 5, "near_means_within_angstrom": 0.35}}, "in_the_top_angstrom_of_a_cell_of_the_bare_face": "2 N and 2 Ta", "area_angstrom2": 70.9, "film_principal_strains": [0.0548, -0.0427], "angle_as_laid_between_film_shortest_in_plane_bond_and_face_shortest_repeat_degrees": 32.5, "k_mesh": [5, 2, 1], "crystals": ["Ta₂N is indexed in P-31m, with a = 5.279 Å, c = 4.921 Å, as DFT relaxed it. It started from the Materials Project's entry mp-1079438, which PET-MAD relaxed first."], "structure_relaxed_by_PET_MAD": {"cell_angstrom": [[1.931, 4.913, 0.0], [-12.503, 4.913, 0.0], [0.0, 0.0, 29.808]], "elements": ["Ta", "Ta", "Ta", "Ta", "Ta", "Ta", "N", "N", "Ta", "Ta", "N", "N", "Ta", "Ta", "N", "N", "Ta", "Ta", "Ta", "Ta", "Ta", "Ta", "Ta", "Ta", "N", "N", "Ta", "Ta", "N", "N", "Ta", "Ta", "N", "N", "Ta", "Ta", "Ta", "Ta", "Ta", "Ta", "Ta", "Ta", "N", "N", "Ta", "Ta", "N", "N", "Ta", "Ta", "N", "N", "Ta", "Ta", "Mg", "Mg", "Mg", "Mg", "Mg", "Mg", "Mg", "Mg", "Mg", "Mg", "Mg", "Mg", "Mg", "Mg", "Mg", "Mg", "Mg", "Mg", "Mg", "Mg", "Mg", "Mg", "Mg", "Mg", "Mg", "Mg", "Mg", "Mg", "Mg", "Mg", "Mg", "Mg"], "positions_angstrom": [[-0.209, 1.63, 5.5], [-5.495, 6.543, 5.5], [-2.83, 2.124, 5.998], [-8.116, 7.037, 5.998], [-5.138, 3.947, 6.497], [-10.424, 8.86, 6.497], [-3.08, 4.065, 6.634], [-10.296, 4.065, 6.634], [-0.985, 4.128, 6.986], [-8.202, 4.128, 6.986], [0.511, 2.659, 7.172], [-6.705, 2.659, 7.172], [-3.323, 6.01, 7.468], [-10.539, 6.01, 7.468], [-1.179, 6.126, 7.834], [-8.396, 6.126, 7.834], [-0.962, 1.324, 8.128], [-6.248, 6.237, 8.128], [-3.303, 3.172, 8.697], [-8.588, 8.086, 8.697], [0.963, 3.393, 9.16], [-6.253, 3.393, 9.16], [-1.378, 5.267, 9.782], [-8.595, 5.267, 9.782], [-1.171, 0.46, 10.05], [-6.457, 5.374, 10.05], [-4.312, 5.474, 10.331], [-11.534, 5.479, 10.336], [-2.826, 3.972, 10.647], [-10.049, 3.966, 10.633], [-1.38, 2.428, 10.953], [-6.66, 7.34, 10.951], [0.759, 2.517, 11.177], [-4.522, 7.417, 11.181], [-4.321, 2.653, 11.421], [-9.61, 7.566, 11.439], [0.573, 4.482, 11.996], [-6.63, 4.474, 11.985], [-2.407, 4.76, 12.622], [-9.627, 4.754, 12.58], [0.568, 1.658, 13.196], [-4.693, 6.55, 13.207], [-2.546, 6.702, 13.407], [-9.772, 6.699, 13.435], [-2.362, 1.813, 13.708], [-7.63, 6.717, 13.683], [1.053, 5.209, 13.935], [-6.142, 5.194, 13.954], [-4.643, 3.709, 14.156], [-9.941, 8.665, 14.198], [-2.569, 3.78, 14.562], [-7.83, 8.7, 14.539], [-0.517, 3.957, 14.746], [-7.682, 3.856, 14.63], [-3.913, 7.609, 16.692], [-1.264, 9.304, 16.57], [-7.942, 7.902, 16.564], [-4.032, 10.653, 16.096], [-10.973, 8.201, 16.927], [-7.968, 10.676, 15.448], [-13.597, 11.226, 16.729], [-10.916, 10.948, 16.006], [-5.987, 7.246, 19.09], [-3.401, 9.18, 19.19], [-9.049, 8.342, 19.283], [-6.481, 10.202, 18.287], [-12.227, 9.722, 19.172], [-9.676, 11.37, 19.164], [-2.825, 6.09, 19.203], [-12.728, 12.811, 19.159], [-4.633, 5.979, 21.745], [-2.105, 7.821, 21.745], [-7.759, 7.207, 21.745], [-5.231, 9.05, 21.745], [-10.884, 8.436, 21.745], [-8.356, 10.278, 21.745], [-14.01, 9.664, 21.745], [-11.482, 11.506, 21.745], [-5.874, 7.412, 24.308], [-3.346, 9.254, 24.308], [-9.0, 8.64, 24.308], [-6.472, 10.483, 24.308], [-12.125, 9.869, 24.308], [-9.597, 11.711, 24.308], [-2.748, 6.184, 24.308], [-12.723, 12.939, 24.308]]}, "structure_relaxed_by_DFT": {"cell_angstrom": [[1.931, 4.913, 0.0], [-12.503, 4.913, 0.0], [0.0, 0.0, 29.808]], "elements": ["Ta", "Ta", "Ta", "Ta", "Ta", "Ta", "N", "N", "Ta", "Ta", "N", "N", "Ta", "Ta", "N", "N", "Ta", "Ta", "Ta", "Ta", "Ta", "Ta", "Ta", "Ta", "N", "N", "Ta", "Ta", "N", "N", "Ta", "Ta", "N", "N", "Ta", "Ta", "Ta", "Ta", "Ta", "Ta", "Ta", "Ta", "N", "N", "Ta", "Ta", "N", "N", "Ta", "Ta", "N", "N", "Ta", "Ta", "Mg", "Mg", "Mg", "Mg", "Mg", "Mg", "Mg", "Mg", "Mg", "Mg", "Mg", "Mg", "Mg", "Mg", "Mg", "Mg", "Mg", "Mg", "Mg", "Mg", "Mg", "Mg", "Mg", "Mg", "Mg", "Mg", "Mg", "Mg", "Mg", "Mg", "Mg", "Mg"], "positions_angstrom": [[-0.209, 1.63, 5.5], [-5.495, 6.543, 5.5], [-2.83, 2.124, 5.998], [-8.116, 7.037, 5.998], [-5.138, 3.947, 6.497], [-10.424, 8.86, 6.497], [-3.08, 4.065, 6.634], [-10.296, 4.065, 6.634], [-0.985, 4.128, 6.986], [-8.202, 4.128, 6.986], [0.511, 2.659, 7.172], [-6.705, 2.659, 7.172], [-3.323, 6.01, 7.468], [-10.539, 6.01, 7.468], [-1.179, 6.126, 7.834], [-8.396, 6.126, 7.834], [-0.962, 1.324, 8.128], [-6.248, 6.237, 8.128], [-3.303, 3.172, 8.697], [-8.588, 8.086, 8.697], [0.963, 3.393, 9.16], [-6.253, 3.393, 9.16], [-1.378, 5.267, 9.782], [-8.595, 5.267, 9.782], [-1.171, 0.46, 10.05], [-6.457, 5.374, 10.05], [-4.312, 5.477, 10.306], [-11.532, 5.481, 10.311], [-2.834, 3.955, 10.616], [-10.055, 3.951, 10.613], [-1.379, 2.419, 10.946], [-6.664, 7.325, 10.949], [0.754, 2.511, 11.162], [-4.531, 7.408, 11.168], [-4.322, 2.638, 11.404], [-9.612, 7.558, 11.432], [0.566, 4.474, 11.988], [-6.64, 4.461, 11.975], [-2.437, 4.74, 12.583], [-9.664, 4.734, 12.555], [0.569, 1.654, 13.166], [-4.7, 6.543, 13.179], [-2.564, 6.685, 13.378], [-9.795, 6.69, 13.406], [-2.378, 1.82, 13.653], [-7.66, 6.722, 13.63], [1.051, 5.214, 13.924], [-6.158, 5.193, 13.935], [-4.663, 3.712, 14.111], [-9.941, 8.669, 14.177], [-2.576, 3.773, 14.515], [-7.852, 8.707, 14.545], [-0.525, 3.953, 14.648], [-7.712, 3.853, 14.541], [-3.922, 7.544, 16.614], [-1.267, 9.236, 16.51], [-7.93, 7.877, 16.548], [-4.087, 10.59, 16.116], [-10.982, 8.263, 16.894], [-7.987, 10.683, 15.479], [-13.602, 11.138, 16.724], [-10.916, 10.994, 15.979], [-5.946, 7.235, 19.062], [-3.39, 9.135, 19.149], [-9.049, 8.396, 19.259], [-6.54, 10.255, 18.577], [-12.206, 9.726, 19.172], [-9.66, 11.406, 19.137], [-2.83, 6.064, 19.175], [-12.702, 12.794, 19.099], [-4.618, 5.969, 21.681], [-2.09, 7.811, 21.681], [-7.743, 7.197, 21.681], [-5.215, 9.04, 21.681], [-10.869, 8.426, 21.681], [-8.341, 10.268, 21.681], [-13.995, 9.654, 21.681], [-11.466, 11.496, 21.681], [-5.859, 7.402, 24.244], [-3.33, 9.244, 24.244], [-8.984, 8.63, 24.244], [-6.456, 10.473, 24.244], [-12.11, 9.859, 24.244], [-9.582, 11.701, 24.244], [-2.733, 6.174, 24.244], [-12.708, 12.929, 24.244]]}, "work_of_adhesion_is_capped": "The calculated work to part is larger than the metal's own work of cohesion, so the work of adhesion is the latter. The work to part is the interface's, and a margin of under about 0.1 J/m² doesn't settle which would break first.", "notes_on_the_results": {"warnings": ["The first layer's atoms have moved sideways against one another by 0.9 Å in rms, so that layer has turned or rearranged under the rest of the film, and the results are for that structure. In PET-MAD this placing takes 1.81 J/m² to part, against a median of 1.76 for all 16."]}, "run_times": ["search of a film's placings with PET-MAD (86 atoms): 76 s on 16 vCPUs (AMD EPYC).", "r²SCAN+rVV10 relaxation of a slab, 5 runs (32 to 86 atoms): 51 to 272 s each on 16 vCPUs (AMD EPYC, Intel Xeon)."]}